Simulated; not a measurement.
{"material": "Pd(111) on YF₃(111) (β-YF₃ structure)", "family": "metal films on oxides and halides", "design": {"metal": "Pd(111)", "substrate": "YF3(111)"}, "interface": "Pd(111) on YF₃(111) (β-YF₃ structure)", "metal_structure": "fcc", "model": "A clean film on a clean face, at 0 K. It is strained to a common cell with at least six of its atoms to a layer, and never to a smaller one or a multiple of that, even where the two lattices match, so it usually meets the face at many different sites. The work of adhesion is the work to part them, or twice the metal's surface energy if that is less. The contact angle follows from it by the Young–Dupré equation.", "method": "r²SCAN+rVV10 with PAW at 450 eV, in the DFT code. The learned potential PET-MAD searched for the face's reconstruction and the film's placing, and DFT relaxed the lowest that it found, with the ceramic's lower half held and the film's outer layers rigid. There is no dipole correction. Each material's crystal and surface energy, and an insulator's band edges, were calculated once beforehand, and aren't among this design's timed runs.", "check_against_measurements": {"summary": "The work of adhesion was compared with published wetting, mostly read at second hand (Harding 1970, Ogino 1973, Li 1992, Gladkikh 2015, and others). Nearly all is of liquid drops, whose works were divided by 0.78, the median ratio of the liquids' measured tensions to the calculated surface energies. On 46 pairs, changes were 0.73 J/m² off, against 0.84 for predicting none, but changes of substrate alone were no better than predicting none, and Fe, Co and Ni on silica came out about 1 J/m² too low. So the least change is supported only for a change of metal. A single contact angle, fitted to all pairs, does better, at 0.60. Pairs that reacted in the laboratory were left out, though some are allowed here, such as Ti on MgO. The angle was not scored, and the height and the barrier are unchecked. Three pairs that were found later, on Y₂O₃ and BaTiO₃, were missed by 0.4 to 0.6 J/m², and leave those figures nearly as they are. Only 16 of the listed crystals were compared, so the rest are unchecked, as are films of Sb, Bi and compounds.", "properties": {"work of adhesion": {"bar": "missed, with an error in a change of 0.73 J/m² where at most 0.45 was allowed, and 73% of signs right where 80% were needed", "least_change_taken_as_resolved": "0.8 J/m²"}}, "failed": {"a work of adhesion's change between two substrates": "an error in a change of 0.68 J/m², against a bar of 0.45 and 0.60 for predicting no change"}}, "work_of_adhesion_J_per_m2": 0.63, "work_to_part_J_per_m2": 0.63, "work_to_part_before_sides_relax_J_per_m2": 0.74, "work_to_part_by_PET_MAD_J_per_m2": 0.4, "given_back_as_sides_relax_J_per_m2": {"film": 0.01, "ceramic": 0.1}, "contact_angle_degrees": 132, "metal_surface_energy_J_per_m2": 1.89, "ceramic_surface_energy_mean_of_both_faces_J_per_m2": 0.97, "first_layer_above_highest_ceramic_atom_angstrom": 2.06, "first_layer_to_nearest_ceramic_atom": {"Pd–F": {"least_angstrom": 2.24, "mean_angstrom": 2.87, "film_atoms": 18, "film_atoms_near_the_least": 7, "near_means_within_angstrom": 0.35}, "Pd–Y": {"least_angstrom": 3.0, "mean_angstrom": 3.71, "film_atoms": 18, "film_atoms_near_the_least": 2, "near_means_within_angstrom": 0.35}}, "in_the_top_angstrom_of_a_cell_of_the_bare_face": "4 F", "area_angstrom2": 119.0, "film_principal_strains": [0.0394, -0.0297], "angle_as_laid_between_film_shortest_in_plane_bond_and_face_shortest_repeat_degrees": 9.0, "k_mesh": [3, 2, 1], "electron_barrier_with_HSE06_edges_eV": 4.87, "ceramic_HSE06_gap_on_its_mesh_eV": 10.32, "barrier_range_over_the_middle_atoms_eV": 0.59, "barrier_definition": "The bulk's HSE06 conduction edge, lined up on the electrostatic potential at the slab's middle atoms, less the slab's r²SCAN+rVV10 Fermi level. The range is the span of those atoms' line-ups. That span is between single sites of a thin, relaxed slab, and isn't the mean's error. In 173 test designs the innermost atoms alone moved the mean by at most about 0.25 eV.", "bulk_HSE06_and_r2SCAN_edges_seconds_on_16_CPUs": 31, "crystals": ["YF₃ is indexed in Pnma, with a = 6.364 Å, b = 6.838 Å, c = 4.347 Å, as DFT relaxed it. It started from the Crystallography Open Database's entry 4124705, which PET-MAD relaxed first."], "structure_relaxed_by_PET_MAD": {"cell_angstrom": [[2.452, 7.723, 0.0], [-12.963, 7.723, 0.0], [0.0, 0.0, 29.119]], "elements": ["F", "F", "F", "F", "F", "F", "F", "F", "Y", "Y", "F", "F", "F", "F", "Y", "Y", "Y", "Y", "F", "F", "F", "F", "Y", "Y", "F", "F", "F", "F", "F", "F", "F", "F", "F", "F", "F", "F", "F", "F", "F", "F", "Y", "Y", "F", "F", "F", "F", "Y", "Y", "Y", "Y", "F", "F", "F", "F", "Y", "Y", "F", "F", "F", "F", "F", "F", "F", "F", "F", "F", "F", "F", "F", "F", "F", "F", "Y", "Y", "F", "F", "F", "F", "Y", "Y", "Y", "Y", "F", "F", "F", "F", "Y", "Y", "F", "F", "F", "F", "F", "F", "F", "F", "Pd", "Pd", "Pd", "Pd", "Pd", "Pd", "Pd", "Pd", "Pd", "Pd", "Pd", "Pd", "Pd", "Pd", "Pd", "Pd", "Pd", "Pd", "Pd", "Pd", "Pd", "Pd", "Pd", "Pd", "Pd", "Pd", "Pd", "Pd", "Pd", "Pd", "Pd", "Pd", "Pd", "Pd", "Pd", "Pd", "Pd", "Pd", "Pd", "Pd", "Pd", "Pd", "Pd", "Pd", "Pd", "Pd", "Pd", "Pd", "Pd", "Pd", "Pd", "Pd", "Pd", "Pd", "Pd", "Pd", "Pd", "Pd", "Pd", "Pd", "Pd", "Pd", "Pd", "Pd", "Pd", "Pd", "Pd", "Pd", "Pd", "Pd", "Pd", "Pd"], "positions_angstrom": [[-0.987, 6.795, 5.5], [-8.694, 6.795, 5.5], [-4.202, 9.052, 5.818], [-11.909, 9.052, 5.818], [-0.97, 3.662, 6.091], [-6.226, 11.386, 6.091], [-3.184, 5.338, 6.112], [-8.44, 13.062, 6.112], [-2.946, 7.451, 6.529], [-10.653, 7.451, 6.529], [-5.092, 3.462, 6.693], [-10.348, 11.185, 6.693], [-1.115, 8.984, 6.56], [-8.822, 8.984, 6.56], [0.453, 7.324, 7.004], [-7.254, 7.324, 7.004], [-2.931, 3.373, 7.166], [-8.186, 11.096, 7.166], [-1.232, 1.601, 7.388], [-6.487, 9.324, 7.388], [-5.026, 6.955, 7.369], [-10.282, 14.678, 7.369], [0.62, 2.959, 7.475], [-4.636, 10.682, 7.475], [0.86, 5.274, 7.773], [-6.847, 5.274, 7.773], [-1.487, 6.739, 8.098], [-9.194, 6.739, 8.098], [-3.244, 8.944, 8.188], [-10.951, 8.944, 8.188], [-1.248, 3.982, 8.595], [-6.503, 11.705, 8.595], [-3.598, 4.926, 8.676], [-8.853, 12.649, 8.676], [0.817, 7.484, 9.17], [-6.89, 7.484, 9.17], [-3.288, 2.166, 9.217], [-8.543, 9.89, 9.217], [-5.745, 3.548, 9.325], [-11.0, 11.272, 9.325], [-5.464, 5.787, 9.659], [-10.72, 13.51, 9.659], [0.08, 1.859, 9.786], [-5.176, 9.582, 9.786], [-3.614, 7.111, 9.885], [-11.321, 7.111, 9.885], [-1.919, 5.578, 10.058], [-7.174, 13.301, 10.058], [-2.992, 9.294, 10.393], [-10.704, 9.286, 10.397], [-1.282, 7.761, 10.609], [-8.985, 7.755, 10.61], [0.286, 5.288, 10.679], [-7.422, 5.287, 10.682], [-1.885, 1.399, 10.806], [-7.139, 9.119, 10.794], [-1.586, 3.602, 11.166], [-6.85, 11.318, 11.16], [-4.036, 4.972, 11.284], [-9.281, 12.68, 11.275], [1.976, 7.391, 11.32], [-5.75, 7.369, 11.328], [-1.294, 9.984, 11.802], [-9.0, 9.957, 11.821], [-3.638, 10.886, 11.913], [-11.341, 10.877, 11.929], [-1.636, 5.9, 12.315], [-9.35, 5.887, 12.319], [-3.399, 8.114, 12.376], [-11.095, 8.094, 12.375], [-0.507, 1.896, 12.724], [-5.784, 9.592, 12.705], [-0.22, 4.178, 12.966], [-5.483, 11.872, 12.97], [0.11, 7.934, 13.087], [-7.598, 7.888, 13.154], [1.653, 5.506, 13.048], [-6.065, 5.483, 13.112], [-4.365, 3.826, 13.33], [-9.611, 11.548, 13.322], [2.303, 7.552, 13.493], [-5.404, 7.536, 13.496], [-3.757, 5.968, 13.997], [-9.03, 13.688, 14.007], [-2.208, 3.734, 13.85], [-7.48, 11.413, 13.844], [-1.911, 7.457, 13.964], [-9.622, 7.413, 13.986], [-1.65, 9.607, 14.383], [-9.354, 9.583, 14.432], [-3.913, 11.159, 14.468], [-11.57, 11.264, 14.495], [-0.544, 5.785, 14.59], [-8.313, 5.682, 14.615], [-3.91, 8.342, 14.838], [-11.612, 8.379, 14.807], [-8.628, 19.342, 16.839], [-10.252, 14.188, 16.875], [-12.958, 13.737, 16.873], [-9.448, 16.782, 16.946], [-12.132, 16.309, 16.835], [-14.8, 15.874, 16.948], [-15.09, 23.218, 16.944], [-11.355, 18.889, 16.897], [-14.039, 18.463, 16.872], [-16.734, 18.108, 16.878], [-19.424, 17.663, 16.874], [-13.219, 21.038, 16.908], [-15.914, 20.656, 16.853], [-18.62, 20.262, 16.888], [-8.364, 12.085, 16.872], [-17.795, 22.824, 16.824], [-7.531, 14.638, 16.951], [-6.695, 17.221, 16.853], [-7.191, 18.718, 19.115], [-8.816, 13.56, 19.158], [-11.523, 13.115, 19.117], [-7.989, 16.145, 19.165], [-10.711, 15.69, 19.148], [-13.393, 15.25, 19.151], [-13.648, 22.56, 19.169], [-9.893, 18.265, 19.138], [-12.606, 17.827, 19.137], [-15.316, 17.427, 19.146], [-18.009, 17.02, 19.151], [-11.781, 20.402, 19.155], [-14.49, 19.985, 19.134], [-17.192, 19.588, 19.129], [-19.896, 19.156, 19.138], [-16.358, 22.162, 19.121], [-19.056, 21.73, 19.164], [-18.257, 24.302, 19.118], [-8.181, 10.359, 21.372], [-7.363, 12.934, 21.372], [-10.069, 12.505, 21.372], [-6.546, 15.508, 21.372], [-9.251, 15.079, 21.372], [-11.957, 14.65, 21.372], [-14.662, 14.221, 21.372], [-8.434, 17.653, 21.372], [-11.14, 17.224, 21.372], [-13.845, 16.795, 21.372], [-16.55, 16.366, 21.372], [-10.322, 19.799, 21.372], [-13.028, 19.37, 21.372], [-15.733, 18.941, 21.372], [-18.438, 18.512, 21.372], [-14.916, 21.515, 21.372], [-17.621, 21.086, 21.372], [-16.804, 23.66, 21.372], [-8.791, 19.227, 23.619], [-10.426, 14.078, 23.619], [-13.131, 13.649, 23.619], [-9.608, 16.652, 23.619], [-12.314, 16.223, 23.619], [-15.019, 15.794, 23.619], [-15.272, 23.088, 23.619], [-11.496, 18.798, 23.619], [-14.202, 18.368, 23.619], [-16.907, 17.939, 23.619], [-19.612, 17.51, 23.619], [-13.384, 20.943, 23.619], [-16.09, 20.514, 23.619], [-18.795, 20.085, 23.619], [-8.538, 11.932, 23.619], [-17.978, 22.659, 23.619], [-7.72, 14.507, 23.619], [-6.903, 17.081, 23.619]]}, "structure_relaxed_by_DFT": {"cell_angstrom": [[2.452, 7.723, 0.0], [-12.963, 7.723, 0.0], [0.0, 0.0, 29.119]], "elements": ["F", "F", "F", "F", "F", "F", "F", "F", "Y", "Y", "F", "F", "F", "F", "Y", "Y", "Y", "Y", "F", "F", "F", "F", "Y", "Y", "F", "F", "F", "F", "F", "F", "F", "F", "F", "F", "F", "F", "F", "F", "F", "F", "Y", "Y", "F", "F", "F", "F", "Y", "Y", "Y", "Y", "F", "F", "F", "F", "Y", "Y", "F", "F", "F", "F", "F", "F", "F", "F", "F", "F", "F", "F", "F", "F", "F", "F", "Y", "Y", "F", "F", "F", "F", "Y", "Y", "Y", "Y", "F", "F", "F", "F", "Y", "Y", "F", "F", "F", "F", "F", "F", "F", "F", "Pd", "Pd", "Pd", "Pd", "Pd", "Pd", "Pd", "Pd", "Pd", "Pd", "Pd", "Pd", "Pd", "Pd", "Pd", "Pd", "Pd", "Pd", "Pd", "Pd", "Pd", "Pd", "Pd", "Pd", "Pd", "Pd", "Pd", "Pd", "Pd", "Pd", "Pd", "Pd", "Pd", "Pd", "Pd", "Pd", "Pd", "Pd", "Pd", "Pd", "Pd", "Pd", "Pd", "Pd", "Pd", "Pd", "Pd", "Pd", "Pd", "Pd", "Pd", "Pd", "Pd", "Pd", "Pd", "Pd", "Pd", "Pd", "Pd", "Pd", "Pd", "Pd", "Pd", "Pd", "Pd", "Pd", "Pd", "Pd", "Pd", "Pd", "Pd", "Pd"], "positions_angstrom": [[-0.987, 6.795, 5.5], [-8.694, 6.795, 5.5], [-4.202, 9.052, 5.818], [-11.909, 9.052, 5.818], [-0.97, 3.662, 6.091], [-6.226, 11.386, 6.091], [-3.184, 5.338, 6.112], [-8.44, 13.062, 6.112], [-2.946, 7.451, 6.529], [-10.653, 7.451, 6.529], [-5.092, 3.462, 6.693], [-10.348, 11.185, 6.693], [-1.115, 8.984, 6.56], [-8.822, 8.984, 6.56], [0.453, 7.324, 7.004], [-7.254, 7.324, 7.004], [-2.931, 3.373, 7.166], [-8.186, 11.096, 7.166], [-1.232, 1.601, 7.388], [-6.487, 9.324, 7.388], [-5.026, 6.955, 7.369], [-10.282, 14.678, 7.369], [0.62, 2.959, 7.475], [-4.636, 10.682, 7.475], [0.86, 5.274, 7.773], [-6.847, 5.274, 7.773], [-1.487, 6.739, 8.098], [-9.194, 6.739, 8.098], [-3.244, 8.944, 8.188], [-10.951, 8.944, 8.188], [-1.248, 3.982, 8.595], [-6.503, 11.705, 8.595], [-3.598, 4.926, 8.676], [-8.853, 12.649, 8.676], [0.817, 7.484, 9.17], [-6.89, 7.484, 9.17], [-3.288, 2.166, 9.217], [-8.543, 9.89, 9.217], [-5.745, 3.548, 9.325], [-11.0, 11.272, 9.325], [-5.464, 5.787, 9.659], [-10.72, 13.51, 9.659], [0.08, 1.859, 9.786], [-5.176, 9.582, 9.786], [-3.614, 7.111, 9.885], [-11.321, 7.111, 9.885], [-1.919, 5.578, 10.058], [-7.174, 13.301, 10.058], [-2.987, 9.289, 10.39], [-10.698, 9.283, 10.396], [-1.283, 7.756, 10.587], [-8.986, 7.753, 10.586], [0.284, 5.291, 10.661], [-7.424, 5.289, 10.662], [-1.885, 1.386, 10.817], [-7.142, 9.107, 10.808], [-1.585, 3.595, 11.142], [-6.847, 11.312, 11.136], [-4.036, 4.957, 11.257], [-9.287, 12.67, 11.253], [1.984, 7.387, 11.311], [-5.74, 7.369, 11.317], [-1.298, 9.989, 11.774], [-9.004, 9.968, 11.794], [-3.643, 10.884, 11.886], [-11.347, 10.878, 11.904], [-1.642, 5.897, 12.282], [-9.357, 5.889, 12.284], [-3.4, 8.125, 12.345], [-11.094, 8.11, 12.346], [-0.508, 1.889, 12.704], [-5.781, 9.589, 12.692], [-0.219, 4.176, 12.934], [-5.484, 11.874, 12.932], [0.098, 7.942, 13.012], [-7.608, 7.902, 13.077], [1.656, 5.507, 13.016], [-6.061, 5.488, 13.06], [-4.372, 3.827, 13.304], [-9.621, 11.552, 13.302], [2.289, 7.553, 13.497], [-5.417, 7.536, 13.494], [-3.757, 5.976, 13.939], [-9.028, 13.705, 13.956], [-2.214, 3.737, 13.792], [-7.485, 11.429, 13.784], [-1.91, 7.449, 13.935], [-9.62, 7.417, 13.963], [-1.664, 9.597, 14.307], [-9.359, 9.583, 14.355], [-3.916, 11.167, 14.411], [-11.587, 11.254, 14.439], [-0.521, 5.796, 14.52], [-8.289, 5.694, 14.539], [-3.901, 8.348, 14.781], [-11.604, 8.413, 14.744], [-8.61, 19.35, 16.793], [-10.235, 14.186, 16.832], [-12.949, 13.756, 16.815], [-9.428, 16.781, 16.876], [-12.104, 16.319, 16.788], [-14.778, 15.893, 16.894], [-15.08, 23.226, 16.886], [-11.333, 18.901, 16.859], [-14.012, 18.478, 16.824], [-16.713, 18.112, 16.819], [-19.409, 17.665, 16.834], [-13.211, 21.064, 16.853], [-15.896, 20.663, 16.824], [-18.607, 20.257, 16.829], [-8.35, 12.081, 16.826], [-17.775, 22.825, 16.797], [-7.518, 14.637, 16.899], [-6.675, 17.209, 16.8], [-7.19, 18.733, 19.054], [-8.816, 13.571, 19.094], [-11.525, 13.129, 19.065], [-7.997, 16.163, 19.101], [-10.705, 15.704, 19.081], [-13.389, 15.26, 19.087], [-13.658, 22.574, 19.106], [-9.889, 18.277, 19.076], [-12.606, 17.84, 19.079], [-15.321, 17.442, 19.082], [-18.012, 17.023, 19.09], [-11.779, 20.422, 19.088], [-14.484, 19.996, 19.076], [-17.192, 19.591, 19.074], [-19.892, 19.166, 19.074], [-16.357, 22.17, 19.066], [-19.049, 21.733, 19.098], [-18.271, 24.315, 19.068], [-8.209, 10.361, 21.298], [-7.392, 12.935, 21.298], [-10.097, 12.506, 21.298], [-6.574, 15.51, 21.298], [-9.28, 15.081, 21.298], [-11.985, 14.652, 21.298], [-14.69, 14.222, 21.298], [-8.462, 17.655, 21.298], [-11.168, 17.226, 21.298], [-13.873, 16.797, 21.298], [-16.578, 16.368, 21.298], [-10.35, 19.8, 21.298], [-13.056, 19.371, 21.298], [-15.761, 18.942, 21.298], [-18.466, 18.513, 21.298], [-14.944, 21.517, 21.298], [-17.649, 21.088, 21.298], [-16.832, 23.662, 21.298], [-8.819, 19.228, 23.545], [-10.454, 14.079, 23.545], [-13.159, 13.65, 23.545], [-9.637, 16.654, 23.545], [-12.342, 16.225, 23.545], [-15.047, 15.796, 23.545], [-15.301, 23.09, 23.545], [-11.525, 18.799, 23.545], [-14.23, 18.37, 23.545], [-16.935, 17.941, 23.545], [-19.64, 17.512, 23.545], [-13.413, 20.944, 23.545], [-16.118, 20.516, 23.545], [-18.823, 20.086, 23.545], [-8.566, 11.934, 23.545], [-18.006, 22.661, 23.545], [-7.749, 14.508, 23.545], [-6.931, 17.083, 23.545]]}, "run_times": ["search of a film's placings with PET-MAD (168 atoms): 91 s on 16 vCPUs (Intel Xeon).", "r²SCAN+rVV10 relaxation of a slab, 5 runs (72 to 168 atoms): 77 to 616 s each on 16 vCPUs (AMD EPYC).", "r²SCAN+rVV10 levels of a slab (168 atoms): 208 s on 16 vCPUs (AMD EPYC)."]}